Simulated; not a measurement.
{"compound": "Pt(C11H21N2)(allyl)", "formula": "C14H26N2Pt", "g_per_mol": 417.5, "ligands_with_charges_guessed_from_their_bond_lengths": {"C11H21N2": "CC(=CC(C)=NC(C)C)[N-]C(C)C, bound by 2 N in the start", "allyl": "C=C[CH2-], bound by 3 C in the start"}, "crystal": "This packing is hypothetical. The start is the measured structure of Pd(C11H21N2)(allyl) (at 100 K, Tian et al., 2006, doi:10.1021/om0606486; COD 4074451), with its Pd replaced by Pt. A real crystal of the compound, if there is one, may pack or join in another way, which would probably make it less volatile. As it's used here, it's in P2_1/c and is made of molecules, with 4 C14H26N2Pt in a primitive cell.", "method": "Plane-wave PAW DFT in VASP 6.6.1, at 520 eV, without spin–orbit coupling. rev-vdW-DF2 relaxed the crystal, with its cell and in its starting symmetry unless a mode at Γ proved clearly unstable, and the free molecule. r²SCAN-D4, r²SCAN+rVV10 and, in all but the dearest crystals, PBE0-D4 are single points on those structures. The compound is taken to stay this crystal and to evaporate whole: melting, other crystal forms, the loss of a ligand and decomposition weren't calculated, so a value doesn't show that it can be sublimed. Each molecule is in a cube that keeps it over 9 Å from its images, with a dipole correction. The crystal's k-mesh is 2×2×1 for its energies, in a primitive cell of 9.0×9.5×17.1 Å, and repeats over at least 10.5 Å for its relaxation. PBE0's exact exchange is cut off at 7 Å in both phases. No larger or smaller molecule was tried in the vapour. Its vibrations weren't calculated, so it has no vapour pressure, and the crystal's stability is untested.", "known_errors": ["In a check against measurements, rev-vdW-DF2 met our marks for enthalpies and temperatures, but missed our mark for changes between like compounds. They're mostly halides, carbonyls, cyclopentadienyls and β-diketonates, with no amide or alkoxide. Some vibrations, single points and gases' shapes were redone after its first scores.", "On 69 measured crystals the enthalpy's mean error was 13% in rev-vdW-DF2, 13% in r²SCAN-D4, 19% in r²SCAN+rVV10 and 11% in PBE0-D4, with biases of +8%, +3%, +17% and +3%. Part of that is the measurements', as two of one compound differ by 13% on average, in the 39 that have several. In rev-vdW-DF2 the change between 92 like pairs was off by 14 kJ/mol (81% of its mean size), with the right sign in 40 of the 53 changes of 10 kJ/mol or more.", "On 29, the kelvins at which a measured pressure is reached were off by 8%, 12%, 8% and 12%, in that order of methods, and the pressures by a mean 1.0, 1.6, 1.0 and 1.7 powers of ten. For the 16 metal-organics, hypothetical packings included, log10 of the calculated pressure over the measured one averaged +1.2, +1.9, +0.1 and +2.4, and 9 M(acac)3's entropies of sublimation were 12 to 20% too high, which r²SCAN+rVV10's high enthalpies offset.", "Hypothetical packings were off by 24% in 25 enthalpies and 15% in 6 temperatures, in rev-vdW-DF2. The worst temperature, ZrBr4's, was off by -44%.", "A second DFT program, our DFT code, repeated 44 early crystals' static energies on the same structures. It differed by a mean 1.5% in r²SCAN+rVV10, but was always lower in rev-vdW-DF2: by 4 to 7% for compounds with carbon, and by up to 18% for halides.", "In small crystals, 680 eV (six tested) or finer grids (five) moved the static energies by 0.6% at most. Another 3 Å on the least vacuum and the mesh's least repeat (eleven) moved them by up to 0.3%, or 2% in SbI3. A larger cell for the vibrations moved six crystals' entropies by up to 1.6%, and their lowest optical modes by up to 7%, but in 39 whose first cell had forces of over 0.04 eV/Å it moved the entropy by up to 6%, and in 17 of those a low mode by 10 to 58%. ", "For a random 30 early molecules of over 35 atoms, a longer search of the gas's shapes, from another seed, gained at most 0.6 kJ/mol (0.3% of the static energy). "], "spin": {"net_unpaired_electrons": "0", "about": "No other spin of the crystal's own molecule was calculated."}, "sublimation": [{"change": "Pt(C11H21N2)(allyl), crystal → Pt(C11H21N2)(allyl), gas", "static_energy_kJ_per_mol": {"rev-vdW-DF2": 122.4, "r²SCAN-D4": 111.2, "r²SCAN+rVV10": 126.5, "PBE0-D4": 105.7, "range": "20.8 kJ/mol, 18% of their mean size"}, "enthalpy_at_298_K_kJ_per_mol_guessed_as_2RT_less": {"rev-vdW-DF2": 117.5, "r²SCAN-D4": 106.3, "r²SCAN+rVV10": 121.6, "PBE0-D4": 100.8, "range": "20.8 kJ/mol, 19% of their mean size"}}], "parts_of_the_first_static_energy_kJ_per_mol": {"parting_the_rigid_molecules_in_rev-vdW-DF2": 123.6, "their_relaxing_in_the_gas_in_rev-vdW-DF2": -1.2, "the_D4_term_of_r²SCAN-D4": 72.9, "the_D4_term_of_PBE0-D4": 119.4}, "in_rev-vdW-DF2": {"mean_bonds_Å": {"relaxed_crystal": {"Pt–N": 2.086, "Pt–C": 2.147}, "gas": {"Pt–N": 2.084, "Pt–C": 2.143}}, "crystal": {"density_g_per_cm3": 1.915, "short_contacts_between_molecules_Å": {"C···H": 2.7, "H···H": 2.18, "N···H": 2.75, "Pt···Pt": 4.22}, "space_group": "P2_1/c", "hall_symbol": "-P 2ybc", "cell_Å_and_degrees": [9.023, 17.087, 11.888, 90.0, 127.816, 90.0], "fractional_sites": "Pt 0.0559 0.8930 0.6082; N 0.9866 0.9340 0.7354; N 0.8086 0.8273 0.4952; C 0.6531 0.9115 0.5572; C 0.8086 0.9444 0.6846; C 0.6556 0.8500 0.4794; C 0.7614 0.9911 0.7675; C 0.4702 0.8076 0.3782; C 0.2941 0.8976 0.9622; C 0.2078 0.0412 0.8932; C 0.7494 0.7679 0.2784; C 0.9804 0.7066 0.5238; C 0.1363 0.9583 0.8840; C 0.7996 0.7537 0.4255; C 0.2998 0.9629 0.6843; C 0.1476 0.8771 0.4786; C 0.3021 0.8919 0.6230; H 0.5163 0.9270 0.5278; H 0.8448 0.0451 0.8141; H 0.6121 0.0070 0.6968; H 0.7853 0.9561 0.8553; H 0.4347 0.7973 0.2727; H 0.3570 0.8422 0.3636; H 0.4712 0.7502 0.4214; H 0.2357 0.8390 0.9508; H 0.3738 0.8952 0.9202; H 0.3918 0.9122 0.0766; H 0.0934 0.0842 0.8462; H 0.2679 0.0459 0.8365; H 0.3165 0.0579 0.0053; H 0.6091 0.7945 0.2051; H 0.7490 0.7122 0.2312; H 0.8501 0.8079 0.2854; H 0.0124 0.6989 0.6287; H 0.1011 0.7358 0.5410; H 0.9638 0.6485 0.4770; H 0.0745 0.9590 0.9403; H 0.6874 0.7172 0.4102; H 0.4104 0.9719 0.7980; H 0.2458 0.0166 0.6197; H 0.1402 0.8203 0.4331; H 0.0844 0.9261 0.4033; H 0.4036 0.8455 0.6898"}, "gas": {"Pt(C11H21N2)(allyl)": {"search": "The learned potential OrbMol-v2 relaxed 32 shaken starts, with any groups turned, and no other isomer tried. DFT relaxed the shape that it has in the crystal's start, and the potential's lowest. They ended within 0.3 kJ/mol.", "ligand_atoms_at_bonding_distance": "Pt has 3 C and 2 N", "dipole_D": 0.95, "structure_Å": "Pt 0.430 -0.239 0.321; N -0.540 -0.713 -1.462; N -0.871 1.375 0.538; C -2.603 0.383 -0.829; C -1.838 -0.464 -1.648; C -2.123 1.340 0.080; C -2.583 -1.050 -2.834; C -3.129 2.406 0.476; C 1.571 -0.788 -2.771; C 0.251 -2.926 -2.326; C -0.594 2.421 2.796; C 0.970 3.012 0.869; C 0.192 -1.409 -2.544; C -0.439 2.582 1.279; C 1.741 -1.940 0.541; C 1.465 -0.193 2.215; C 2.263 -0.797 1.206; H -3.666 0.435 -1.059; H -2.355 -2.112 -3.002; H -3.663 -0.951 -2.671; H -2.342 -0.507 -3.763; H -3.106 2.639 1.549; H -4.140 2.066 0.219; H -2.951 3.345 -0.073; H 1.476 0.292 -2.960; H 2.229 -0.918 -1.902; H 2.050 -1.255 -3.647; H -0.759 -3.357 -2.262; H 0.776 -3.177 -1.398; H 0.777 -3.409 -3.165; H -1.639 2.206 3.067; H -0.292 3.349 3.308; H 0.021 1.598 3.177; H 1.024 3.151 -0.221; H 1.725 2.266 1.148; H 1.224 3.968 1.356; H -0.364 -1.239 -3.480; H -1.099 3.410 0.973; H 2.307 -2.343 -0.300; H 1.173 -2.685 1.109; H 1.820 0.741 2.654; H 0.879 -0.824 2.892; H 3.147 -0.282 0.814"}}}, "run_times": ["r²SCAN single point on a molecule, to choose its spin, in VASP (43 atoms): 130 s on 16 vCPUs (AMD EPYC).", "rev-vdW-DF2 relaxation of a crystal and its cell in VASP (172 atoms): 1,735 s on 16 vCPUs (AMD EPYC).", "single points on a crystal, up to r²SCAN+rVV10, in VASP (172 atoms): 654 s on 16 vCPUs (Intel Xeon).", "single points on a crystal, up to PBE0, in VASP (172 atoms): 4,825 s on 16 vCPUs (AMD EPYC).", "rev-vdW-DF2 single point on a molecule in its crystal's shape, in VASP (43 atoms): 82 s on 16 vCPUs (AMD EPYC).", "a search of a molecule's shapes, with the learned potential OrbMol-v2 (43 atoms): 126 s on 8 vCPUs (AMD EPYC).", "rev-vdW-DF2 relaxation of a molecule in VASP, 2 runs (43 atoms): 785 to 877 s each on 16 vCPUs (AMD EPYC).", "single points on a molecule, up to r²SCAN+rVV10, in VASP (43 atoms): 352 s on 16 vCPUs (AMD EPYC).", "single points on a molecule, up to PBE0, in VASP (43 atoms): 353 s on 16 vCPUs (AMD EPYC)."]}